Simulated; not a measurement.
{"formula": "InV2O5", "space_group": "Cmcm", "property": "electric field gradients and quadrupole couplings", "method": {"name": "r²SCAN+U (U = 1 eV on V)", "program": "dft", "known_error": "In our tests on 74 crystals, none a known magnet or with a U, 83 quadrupole couplings lay typically 10% from the measured ones, but small ones can be far off, and in four salts with nearly degenerate d orbitals Fe's Mössbauer splittings were mostly 1.6 to 3 times too large."}, "notes": ["The gradients are for atoms at rest. Vzz is the tensor's principal value of largest size. A coupling is the size of eQVzz/h, for the isotope's tabulated quadrupole moment Q (Stone, IAEA, INDC(NDS)-0833, 2021). A site's number counts its element's sites in the structure's order.", "Spin–orbit coupling is left out, which can move the gradients at and beside In. In our tests it moved some heavy elements' by next to nothing, and Bi's in Bi₂Se₃ by over half.", "The gradients are those of the magnetic state, whose order, uneven filling of the orbitals or slight distortion can give a site a gradient or an asymmetry that the structure's symmetry forbids. Where it makes a site's atoms differ, the largest is given. An NQR line leaves out the hyperfine field of that order, which would split it.", "The remaining notes are on the crystal's structure and ground state.", "r²SCAN+U can choose the wrong magnetic order, or give one to a crystal that really has none.", "A U can give moments to a compound with one d electron that really has none, as it does the metal SrVO₃, and VO₂, whose ions really pair."], "caution": "Some of these results are doubtful; see the notes after them.", "values": {"sites": {"In": {"Vzz_1e21_V_per_m2": -4.34, "asymmetry": 0.95, "Vzz_axis": "along a", "isotope": "115In", "quadrupole_coupling_size_MHz": 81.0, "highest_NQR_line_MHz": 12.5}, "V": {"Vzz_1e21_V_per_m2": -3.44, "asymmetry": 0.78, "isotope": "51V", "quadrupole_coupling_size_MHz": 4.33, "highest_NQR_line_MHz": 0.867}, "O1": {"Vzz_1e21_V_per_m2": 2.1, "asymmetry": 0.29, "isotope": "17O", "quadrupole_coupling_size_MHz": 1.3, "highest_NQR_line_MHz": 0.384}, "O2": {"Vzz_1e21_V_per_m2": 3.05, "asymmetry": 0.36, "isotope": "17O", "quadrupole_coupling_size_MHz": 1.89, "highest_NQR_line_MHz": 0.553}, "O3": {"Vzz_1e21_V_per_m2": 2.27, "asymmetry": 0.7, "isotope": "17O", "quadrupole_coupling_size_MHz": 1.4, "highest_NQR_line_MHz": 0.39}}}, "structure": {"cell": {"a": 3.654, "b": 10.014, "c": 10.604}, "sites": [["In", "4c", 0, 0.1879, 0.25], ["V", "8f", 0, 0.132, 0.5573], ["O", "4c", 0, 0.7869, 0.25], ["O", "8f", 0, 0.0456, 0.1071], ["O", "8f", 0, 0.3161, 0.0589]], "relaxed_in": "r²SCAN+U (U = 1 eV on V)", "starting_structure": "a calculated one from the Alexandria database"}, "ground_state": {"method": "r²SCAN+U", "program": "dft", "energy_above_hull_meV_per_atom": 50, "magnetic_order": "ferromagnetic", "kind_of_order_is_decided_in_this_method": false}, "notes_on_the_results": {"notes": ["By Löwdin's projections, In's p orbital along the axis of Vzz holds 0.39 electrons, and the two across it 0.40 each on average. These counts move charge from anions to cations, so they compare only between sites with like neighbours, and to about 0.03 electron. In our tests an imbalance of under 0.2 electron followed the gradient poorly.", "At V, O1, O2 and O3, a coarser mesh of k-points may change the gradient by up to a quarter, or by 0.04 × 10²¹ V/m² where it is small.", "Where the asymmetry is near 1, Vzz's sign and axis say little.", "The remaining notes are on the crystal's structure and ground state.", "The magnetic order is undecided, since the lowest states are too close to rank with confidence.", "The electrons with a U may settle in several states, and this is the lowest that a search found in this cell.", "The crystal comes out as a metal with its U, which suits insulators: a U favours moments, and an order of charges or orbitals that would open a gap can be missed."]}, "run_times": {"this_property": ["r²SCAN+U single point with electric field gradients, 2 runs (16 atoms, spin-polarised): 30 s (450 k-points) and 48 s (1,080 k-points) on 16 vCPUs (AMD EPYC).", "r²SCAN+U single point (16 atoms, 480 k-points, spin-polarised): 36 s on 16 vCPUs (AMD EPYC).", "Together these used 30 vCPU-minutes."]}}